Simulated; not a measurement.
{"material": "amorphous Sc₀.₈Ta₀.₂O₁.₇ on Ge", "family": "amorphous insulators on silicon, germanium and other cubic channels", "design": {"channel": "Ge", "host": "Sc", "guest": "Ta", "share": 0.2, "nitrogen": 0}, "what": "one periodic stack of amorphous Sc₀.₈Ta₀.₂O₁.₇ and Ge(001), with two interfaces", "formula": "Sc37Ta9Ge88O94", "method": "A stack is periodic, with two abrupt interfaces on Ge(001), and has no native oxide, interlayer, hydrogen or fixed charge. The insulator has just enough extra anions to take the electrons of the faces' cut bonds. The insulator was melted and quenched between the faces by the learned potential PET-MAD, with every mass set to 25 u, under restraints that keep the channel whole, its back bonds free of anions, the anions apart and the film unpolarised. Then r²SCAN relaxed it for up to about eight steps at one k-point, with the channel's inner planes held, and lined up the two sides by the potentials at their atoms. The insulator's edges are medians over 6 cells of the glass alone, which PET-MAD quenched and r²SCAN relaxed. They are from PBE0 with 1/ε∞ of exact exchange, in one snapshot of PET-MAD's zero-point and 300 K vibrations. The channel's edges are HSE06's at r²SCAN's lattice, with the valence edge raised as spin–orbit coupling raises r²SCAN's. The code is our DFT code, but for the channel's lattice and spin–orbit shift and the glass's ε∞, which are VASP's.", "check_against_measurements": {"summary": "This method failed its check, against internal photoemission from one group on 12 channels and photoemission from seven groups on silicon. Between channels, a change in the insulator's conduction edge over the channel's valence edge was 0.68 eV off (root mean square), where 0.5 was allowed and predicting no change gives 0.70. A change of insulator was 0.69 eV off for electrons, against 0.64, and 0.87 for holes, against 0.92. Without silica, both were about twice as far off as predicting no change. Against internal photoemission, the conduction edges of insulators other than silica lay 0.5 eV too low on silicon, on average, and 0.5 eV too high on germanium. Barriers for holes were 0.7 eV too high on average, and Al₂O₃'s and HfO₂'s on silicon 0.9 to 2.3 eV too high. Nine of the alloy channels weren't compared, SiGe among them. The channel's gap, which the barrier for electrons subtracts, is unchecked, as are the density, the permittivity and the bonds.", "properties": {}}, "caveats": ["The potential feels no long-range field, and it sets where the ions near the interface end up, and so the interface's dipole. Melting eight pairs again in r²SCAN moved their mean barriers by up to 0.7 eV, and the standard errors leave that out.", "A stack has a gap if r²SCAN gives it over 0.3 eV at its one k-point. The others are averaged in, and the mean is unsound if they are the majority.", "By our own rule, a cell is partly crystallised if its cations' strongest Bragg peak is over half a perfect crystal's. Glassy ones have 0.15 to 0.4 of it, and some lie between.", "The hybrid's gaps of these glasses can miss those of real films by about 2 eV either way. Silica's is 9.9 eV against a measured 8.9 (Afanas'ev and Stesmans, 2000)."], "this_stack": {"electron_barrier_ev": 2.72, "hole_barrier_ev": 2.442, "r2scan_gap_at_one_k_point_ev": 0.402}, "mean_of_all_stacks": {"electron_barrier_ev": 2.511, "hole_barrier_ev": 2.648, "percent_with_a_gap": 90.0}, "partly_crystallised": false, "strongest_bragg_peak_of_the_cations": 0.243, "mean_atom_of_the_channel_faces": {"bonds_to_insulator_anions": 2.0, "bonds_to_insulator_cations": 0.062, "bonds_along_the_face": 0.0, "share_with_under_four_bonds": 0.062}, "largest_force_left_ev_angstrom": 0.109, "quench_ps": 13.8, "structure_from_learned_potential": {"lattice_angstrom": [[11.361, 0.0, 0.0], [0.0, 11.361, 0.0], [0.0, 0.0, 30.976]], "sites_fractional": [["Ge", 0.021, 0.0259, 0.4687], ["Ge", 0.2339, 0.2346, 0.4598], ["Ge", 0.0247, 0.5193, 0.4574], ["Ge", 0.2329, 0.7247, 0.4569], ["Ge", 0.5248, 0.024, 0.4623], ["Ge", 0.75, 0.2324, 0.461], ["Ge", 0.5122, 0.5137, 0.4749], ["Ge", 0.7302, 0.726, 0.4594], ["Ge", 0.1337, 0.3795, 0.4119], ["Ge", 0.3759, 0.1222, 0.414], ["Ge", 0.1264, 0.8813, 0.4175], ["Ge", 0.3842, 0.616, 0.4155], ["Ge", 0.6251, 0.381, 0.4195], ["Ge", 0.8816, 0.1176, 0.4148], ["Ge", 0.6241, 0.8734, 0.4153], ["Ge", 0.876, 0.6237, 0.4135], ["Ge", 0.0017, 0.2511, 0.3688], ["Ge", 0.251, 0.9983, 0.3681], ["Ge", 0.9993, 0.7561, 0.3694], ["Ge", 0.2567, 0.5026, 0.3667], ["Ge", 0.5023, 0.254, 0.3699], ["Ge", 0.7506, 0.9976, 0.3686], ["Ge", 0.4972, 0.7516, 0.3687], ["Ge", 0.7507, 0.4968, 0.3688], ["Ge", 0.125, 0.125, 0.3209], ["Ge", 0.375, 0.375, 0.3209], ["Ge", 0.125, 0.625, 0.3209], ["Ge", 0.375, 0.875, 0.3209], ["Ge", 0.625, 0.125, 0.3209], ["Ge", 0.875, 0.375, 0.3209], ["Ge", 0.625, 0.625, 0.3209], ["Ge", 0.875, 0.875, 0.3209], ["Ge", 0.0, 0.0, 0.2751], ["Ge", 0.25, 0.25, 0.2751], ["Ge", 0.0, 0.5, 0.2751], ["Ge", 0.25, 0.75, 0.2751], ["Ge", 0.5, 0.0, 0.2751], ["Ge", 0.75, 0.25, 0.2751], ["Ge", 0.5, 0.5, 0.2751], ["Ge", 0.75, 0.75, 0.2751], ["Ge", 0.125, 0.375, 0.2292], ["Ge", 0.375, 0.125, 0.2292], ["Ge", 0.125, 0.875, 0.2292], ["Ge", 0.375, 0.625, 0.2292], ["Ge", 0.625, 0.375, 0.2292], ["Ge", 0.875, 0.125, 0.2292], ["Ge", 0.625, 0.875, 0.2292], ["Ge", 0.875, 0.625, 0.2292], ["Ge", 0.0, 0.25, 0.1834], ["Ge", 0.25, 0.0, 0.1834], ["Ge", 0.0, 0.75, 0.1834], ["Ge", 0.25, 0.5, 0.1834], ["Ge", 0.5, 0.25, 0.1834], ["Ge", 0.75, 0.0, 0.1834], ["Ge", 0.5, 0.75, 0.1834], ["Ge", 0.75, 0.5, 0.1834], ["Ge", 0.125, 0.125, 0.1375], ["Ge", 0.375, 0.375, 0.1375], ["Ge", 0.125, 0.625, 0.1375], ["Ge", 0.375, 0.875, 0.1375], ["Ge", 0.625, 0.125, 0.1375], ["Ge", 0.875, 0.375, 0.1375], ["Ge", 0.625, 0.625, 0.1375], ["Ge", 0.875, 0.875, 0.1375], ["Ge", 0.0035, 0.9962, 0.0876], ["Ge", 0.2485, 0.2527, 0.0908], ["Ge", 0.0044, 0.5016, 0.09], ["Ge", 0.2517, 0.7488, 0.0898], ["Ge", 0.5047, 0.9968, 0.0944], ["Ge", 0.7527, 0.2499, 0.0911], ["Ge", 0.504, 0.495, 0.0899], ["Ge", 0.7598, 0.7472, 0.0885], ["Ge", 0.1473, 0.3983, 0.0445], ["Ge", 0.3834, 0.1221, 0.0508], ["Ge", 0.1417, 0.8792, 0.0392], ["Ge", 0.3758, 0.6174, 0.0449], ["Ge", 0.6377, 0.3785, 0.0428], ["Ge", 0.8838, 0.135, 0.0439], ["Ge", 0.6406, 0.8902, 0.0479], ["Ge", 0.8895, 0.6274, 0.0384], ["Ge", 0.0129, 0.2732, 0.0041], ["Ge", 0.2983, 0.9901, 0.9956], ["Ge", 0.0352, 0.7431, 0.9895], ["Ge", 0.2666, 0.5406, 0.9776], ["Ge", 0.5079, 0.2408, 0.0049], ["Ge", 0.7261, 0.0447, 0.9982], ["Ge", 0.5103, 0.7589, 0.0104], ["Ge", 0.7922, 0.4692, 0.9936], ["O", 0.7484, 0.7958, 0.6026], ["Sc", 0.2959, 0.0714, 0.7432], ["Sc", 0.4216, 0.6241, 0.6051], ["Sc", 0.845, 0.1534, 0.8291], ["O", 0.1256, 0.3939, 0.5678], ["O", 0.9563, 0.9285, 0.8587], ["O", 0.1368, 0.9625, 0.7512], ["O", 0.762, 0.7716, 0.885], ["Sc", 0.3286, 0.0809, 0.6425], ["Sc", 0.8226, 0.2956, 0.6721], ["O", 0.1254, 0.6265, 0.4788], ["O", 0.6995, 0.1644, 0.6959], ["O", 0.8497, 0.3393, 0.8212], ["O", 0.187, 0.3637, 0.6517], ["O", 0.1963, 0.9775, 0.8616], ["Sc", 0.8967, 0.7803, 0.6473], ["O", 0.3648, 0.6117, 0.9418], ["O", 0.2059, 0.8396, 0.5883], ["O", 0.7407, 0.2142, 0.6157], ["O", 0.6112, 0.9735, 0.6541], ["O", 0.4634, 0.9525, 0.8217], ["O", 0.4034, 0.2975, 0.9697], ["O", 0.4215, 0.9952, 0.5945], ["O", 0.0198, 0.6663, 0.8788], ["Ta", 0.08, 0.0068, 0.8116], ["O", 0.1603, 0.0519, 0.6348], ["Sc", 0.3338, 0.3336, 0.6859], ["O", 0.3231, 0.4657, 0.7285], ["O", 0.5067, 0.9431, 0.9033], ["Sc", 0.4314, 0.7947, 0.9246], ["O", 0.252, 0.7489, 0.714], ["O", 0.3703, 0.7568, 0.644], ["Sc", 0.6004, 0.8565, 0.8478], ["O", 0.955, 0.3598, 0.6402], ["Ta", 0.2676, 0.5018, 0.7818], ["O", 0.4734, 0.1942, 0.6662], ["Sc", 0.6443, 0.098, 0.903], ["O", 0.5778, 0.7222, 0.9602], ["O", 0.5696, 0.7131, 0.7193], ["O", 0.4505, 0.4385, 0.8855], ["O", 0.9096, 0.5881, 0.7909], ["O", 0.5418, 0.2386, 0.5677], ["O", 0.509, 0.1641, 0.8609], ["O", 0.0202, 0.6677, 0.6261], ["O", 0.3084, 0.232, 0.5981], ["O", 0.0353, 0.5424, 0.7043], ["Sc", 0.8058, 0.3937, 0.8801], ["Sc", 0.0079, 0.2905, 0.5331], ["O", 0.6543, 0.5116, 0.7505], ["O", 0.8198, 0.9177, 0.6881], ["O", 0.5684, 0.3685, 0.8115], ["Sc", 0.8911, 0.7508, 0.8183], ["O", 0.1014, 0.2023, 0.9666], ["O", 0.8982, 0.3598, 0.9791], ["O", 0.6799, 0.4143, 0.6686], ["O", 0.0423, 0.8306, 0.6867], ["Sc", 0.1054, 0.7736, 0.7463], ["O", 0.4021, 0.5811, 0.8067], ["Sc", 0.0882, 0.0034, 0.5784], ["O", 0.213, 0.1231, 0.7984], ["O", 0.3178, 0.2664, 0.5051], ["O", 0.2038, 0.4317, 0.9407], ["O", 0.6878, 0.7509, 0.8009], ["Sc", 0.3668, 0.5965, 0.8737], ["Ta", 0.5662, 0.0728, 0.7018], ["O", 0.7158, 0.1803, 0.7862], ["Ta", 0.4462, 0.3196, 0.8465], ["Sc", 0.8646, 0.8932, 0.9093], ["Sc", 0.3651, 0.0323, 0.8712], ["Sc", 0.7291, 0.8164, 0.736], ["Sc", 0.5677, 0.305, 0.6285], ["O", 0.5704, 0.6131, 0.6396], ["O", 0.6092, 0.1411, 0.9752], ["O", 0.2381, 0.5679, 0.6218], ["Sc", 0.728, 0.3497, 0.776], ["O", 0.9805, 0.9732, 0.5198], ["O", 0.1114, 0.3877, 0.7834], ["O", 0.3029, 0.0568, 0.9442], ["O", 0.461, 0.9966, 0.5128], ["O", 0.3209, 0.346, 0.8069], ["Sc", 0.6686, 0.6361, 0.9072], ["O", 0.4692, 0.1394, 0.7524], ["O", 0.0208, 0.1705, 0.5804], ["O", 0.625, 0.6252, 0.4804], ["O", 0.9338, 0.9335, 0.6074], ["O", 0.0271, 0.1559, 0.8443], ["O", 0.793, 0.7979, 0.5023], ["Sc", 0.5894, 0.8791, 0.5984], ["Sc", 0.1249, 0.8209, 0.8773], ["Sc", 0.0616, 0.4999, 0.6401], ["O", 0.5229, 0.7004, 0.8735], ["O", 0.872, 0.3759, 0.7333], ["O", 0.7519, 0.5043, 0.9401], ["Sc", 0.9657, 0.9846, 0.7169], ["O", 0.1212, 0.6244, 0.962], ["O", 0.2939, 0.7967, 0.5018], ["Ta", 0.6533, 0.5784, 0.6897], ["O", 0.3943, 0.8597, 0.9865], ["O", 0.2438, 0.0281, 0.5415], ["O", 0.9402, 0.054, 0.7794], ["O", 0.3952, 0.9764, 0.6969], ["Sc", 0.1598, 0.2623, 0.8305], ["O", 0.7628, 0.0007, 0.945], ["O", 0.7004, 0.5305, 0.8555], ["O", 0.3777, 0.4971, 0.5593], ["O", 0.2914, 0.2266, 0.8771], ["O", 0.985, 0.4201, 0.8911], ["O", 0.7093, 0.0025, 0.5712], ["O", 0.6385, 0.1274, 0.4824], ["Ta", 0.0944, 0.5318, 0.9001], ["O", 0.8199, 0.2443, 0.5135], ["Sc", 0.0743, 0.2131, 0.6405], ["O", 0.9342, 0.1316, 0.6747], ["Sc", 0.2566, 0.2423, 0.9404], ["O", 0.4236, 0.412, 0.637], ["Sc", 0.8346, 0.8831, 0.5545], ["O", 0.7027, 0.0085, 0.8503], ["O", 0.2871, 0.7602, 0.8873], ["O", 0.1442, 0.6075, 0.7744], ["Sc", 0.3882, 0.1513, 0.5474], ["Ta", 0.9886, 0.4812, 0.7564], ["O", 0.9694, 0.4318, 0.4979], ["O", 0.6247, 0.9656, 0.7468], ["O", 0.0865, 0.8214, 0.8123], ["O", 0.2518, 0.1786, 0.6985], ["Sc", 0.5777, 0.0781, 0.799], ["Sc", 0.4127, 0.7954, 0.7014], ["O", 0.0941, 0.17, 0.4832], ["Sc", 0.1827, 0.7423, 0.6462], ["Ta", 0.3327, 0.8842, 0.5525], ["Sc", 0.5994, 0.5873, 0.8052], ["O", 0.2083, 0.5128, 0.8565], ["O", 0.7878, 0.6704, 0.6893], ["O", 0.7571, 0.2244, 0.888], ["O", 0.0024, 0.8315, 0.9438], ["Sc", 0.7949, 0.0402, 0.6397], ["O", 0.4656, 0.7759, 0.5674], ["Sc", 0.6956, 0.1705, 0.5542], ["Ta", 0.2769, 0.4067, 0.5926], ["O", 0.898, 0.8211, 0.7609]]}, "structure_after_r2scan": {"lattice_angstrom": [[11.361, 0.0, 0.0], [0.0, 11.361, 0.0], [0.0, 0.0, 30.976]], "sites_fractional": [["Ge", 0.0102, 0.0276, 0.4676], ["Ge", 0.2249, 0.2347, 0.4581], ["Ge", 0.0172, 0.5174, 0.4555], ["Ge", 0.2262, 0.7221, 0.4563], ["Ge", 0.512, 0.0269, 0.4627], ["Ge", 0.7366, 0.2343, 0.461], ["Ge", 0.5116, 0.5138, 0.48], ["Ge", 0.7276, 0.7273, 0.458], ["Ge", 0.1287, 0.3799, 0.4104], ["Ge", 0.3687, 0.1235, 0.4128], ["Ge", 0.1204, 0.881, 0.4162], ["Ge", 0.3843, 0.611, 0.4161], ["Ge", 0.6143, 0.3842, 0.4176], ["Ge", 0.8734, 0.1218, 0.4135], ["Ge", 0.6175, 0.8759, 0.416], ["Ge", 0.8713, 0.6245, 0.4119], ["Ge", 0.9992, 0.2505, 0.3681], ["Ge", 0.2483, 0.9964, 0.3676], ["Ge", 0.9971, 0.7538, 0.3686], ["Ge", 0.2556, 0.5027, 0.3667], ["Ge", 0.4998, 0.2523, 0.3693], ["Ge", 0.7466, 0.9964, 0.3687], ["Ge", 0.4943, 0.7491, 0.3692], ["Ge", 0.7468, 0.4948, 0.3684], ["Ge", 0.125, 0.125, 0.3209], ["Ge", 0.375, 0.375, 0.3209], ["Ge", 0.125, 0.625, 0.3209], ["Ge", 0.375, 0.875, 0.3209], ["Ge", 0.625, 0.125, 0.3209], ["Ge", 0.875, 0.375, 0.3209], ["Ge", 0.625, 0.625, 0.3209], ["Ge", 0.875, 0.875, 0.3209], ["Ge", 0.0, 0.0, 0.2751], ["Ge", 0.25, 0.25, 0.2751], ["Ge", 0.0, 0.5, 0.2751], ["Ge", 0.25, 0.75, 0.2751], ["Ge", 0.5, 0.0, 0.2751], ["Ge", 0.75, 0.25, 0.2751], ["Ge", 0.5, 0.5, 0.2751], ["Ge", 0.75, 0.75, 0.2751], ["Ge", 0.125, 0.375, 0.2292], ["Ge", 0.375, 0.125, 0.2292], ["Ge", 0.125, 0.875, 0.2292], ["Ge", 0.375, 0.625, 0.2292], ["Ge", 0.625, 0.375, 0.2292], ["Ge", 0.875, 0.125, 0.2292], ["Ge", 0.625, 0.875, 0.2292], ["Ge", 0.875, 0.625, 0.2292], ["Ge", 0.0, 0.25, 0.1834], ["Ge", 0.25, 0.0, 0.1834], ["Ge", 0.0, 0.75, 0.1834], ["Ge", 0.25, 0.5, 0.1834], ["Ge", 0.5, 0.25, 0.1834], ["Ge", 0.75, 0.0, 0.1834], ["Ge", 0.5, 0.75, 0.1834], ["Ge", 0.75, 0.5, 0.1834], ["Ge", 0.125, 0.125, 0.1375], ["Ge", 0.375, 0.375, 0.1375], ["Ge", 0.125, 0.625, 0.1375], ["Ge", 0.375, 0.875, 0.1375], ["Ge", 0.625, 0.125, 0.1375], ["Ge", 0.875, 0.375, 0.1375], ["Ge", 0.625, 0.625, 0.1375], ["Ge", 0.875, 0.875, 0.1375], ["Ge", 0.0003, 0.9959, 0.0881], ["Ge", 0.2476, 0.2533, 0.0915], ["Ge", 0.002, 0.5024, 0.0903], ["Ge", 0.2504, 0.7492, 0.0906], ["Ge", 0.5035, 0.997, 0.0948], ["Ge", 0.75, 0.2499, 0.0912], ["Ge", 0.5019, 0.4963, 0.0903], ["Ge", 0.7565, 0.7484, 0.0894], ["Ge", 0.1403, 0.3931, 0.0444], ["Ge", 0.378, 0.1194, 0.0514], ["Ge", 0.1338, 0.8746, 0.0398], ["Ge", 0.3695, 0.6151, 0.0451], ["Ge", 0.6309, 0.3752, 0.0425], ["Ge", 0.8762, 0.1308, 0.0438], ["Ge", 0.6357, 0.8882, 0.0474], ["Ge", 0.8794, 0.6235, 0.0392], ["Ge", 0.0043, 0.2683, 0.0054], ["Ge", 0.2902, 0.9849, 0.998], ["Ge", 0.0212, 0.737, 0.9924], ["Ge", 0.2446, 0.5301, 0.981], ["Ge", 0.5005, 0.2369, 0.0052], ["Ge", 0.7183, 0.0415, 0.9974], ["Ge", 0.5024, 0.7566, 0.0127], ["Ge", 0.7854, 0.4642, 0.9936], ["O", 0.7223, 0.808, 0.6043], ["Sc", 0.2648, 0.0694, 0.7433], ["Sc", 0.3955, 0.6306, 0.6057], ["Sc", 0.8233, 0.1484, 0.8285], ["O", 0.113, 0.3863, 0.5623], ["O", 0.9354, 0.9064, 0.8567], ["O", 0.108, 0.9647, 0.7494], ["O", 0.7417, 0.7616, 0.8849], ["Sc", 0.3038, 0.0853, 0.6429], ["Sc", 0.7924, 0.2955, 0.6705], ["O", 0.1179, 0.6243, 0.4768], ["O", 0.6517, 0.2024, 0.7079], ["O", 0.8285, 0.3406, 0.8128], ["O", 0.1595, 0.3625, 0.6516], ["O", 0.1703, 0.9756, 0.8652], ["Sc", 0.8713, 0.7779, 0.6489], ["O", 0.3422, 0.6021, 0.9448], ["O", 0.1824, 0.8416, 0.5864], ["O", 0.7142, 0.2065, 0.6186], ["O", 0.5927, 0.9966, 0.6539], ["O", 0.4376, 0.9376, 0.8242], ["O", 0.3965, 0.2895, 0.9692], ["O", 0.3977, 0.0011, 0.5942], ["O", 0.0062, 0.6586, 0.8835], ["Ta", 0.0585, 0.001, 0.8119], ["O", 0.1357, 0.0562, 0.6332], ["Sc", 0.3049, 0.3342, 0.6878], ["O", 0.2878, 0.4588, 0.7322], ["O", 0.4873, 0.932, 0.9052], ["Sc", 0.4123, 0.7841, 0.928], ["O", 0.2215, 0.7494, 0.7114], ["O", 0.3438, 0.7647, 0.6436], ["Sc", 0.5736, 0.8454, 0.8513], ["O", 0.9308, 0.3615, 0.6418], ["Ta", 0.2375, 0.4969, 0.7866], ["O", 0.4425, 0.1985, 0.6676], ["Sc", 0.6272, 0.0923, 0.9025], ["O", 0.5628, 0.7141, 0.962], ["O", 0.5429, 0.7155, 0.7177], ["O", 0.4308, 0.4258, 0.8871], ["O", 0.8786, 0.5806, 0.7968], ["O", 0.5232, 0.2433, 0.5675], ["O", 0.4872, 0.1534, 0.8612], ["O", 0.9949, 0.6602, 0.6326], ["O", 0.2904, 0.2373, 0.5983], ["O", 0.001, 0.5203, 0.7169], ["Sc", 0.7864, 0.3909, 0.8745], ["Sc", 0.9935, 0.2891, 0.531], ["O", 0.617, 0.5023, 0.7471], ["O", 0.7931, 0.9156, 0.6878], ["O", 0.5448, 0.3633, 0.811], ["Sc", 0.841, 0.7434, 0.8196], ["O", 0.0899, 0.1933, 0.9679], ["O", 0.8979, 0.3626, 0.9794], ["O", 0.6545, 0.42, 0.6633], ["O", 0.0139, 0.8325, 0.687], ["Sc", 0.0782, 0.7678, 0.7475], ["O", 0.3818, 0.5682, 0.8098], ["Sc", 0.0669, 0.0056, 0.5769], ["O", 0.188, 0.1171, 0.7999], ["O", 0.3101, 0.2662, 0.5025], ["O", 0.185, 0.4218, 0.9424], ["O", 0.6606, 0.7421, 0.8009], ["Sc", 0.3483, 0.5869, 0.8771], ["Ta", 0.5375, 0.0828, 0.704], ["O", 0.6852, 0.1658, 0.7911], ["Ta", 0.4239, 0.3097, 0.8472], ["Sc", 0.8482, 0.8819, 0.9096], ["Sc", 0.3411, 0.0216, 0.8748], ["Sc", 0.7011, 0.8142, 0.7359], ["Sc", 0.5357, 0.3102, 0.6289], ["O", 0.5442, 0.6188, 0.6383], ["O", 0.6015, 0.138, 0.9755], ["O", 0.2107, 0.5695, 0.6239], ["Sc", 0.6811, 0.3218, 0.7661], ["O", 0.962, 0.9782, 0.5179], ["O", 0.0811, 0.3862, 0.791], ["O", 0.2911, 0.0491, 0.9462], ["O", 0.4452, 0.0007, 0.5126], ["O", 0.2954, 0.3354, 0.8098], ["Sc", 0.6496, 0.6265, 0.9094], ["O", 0.439, 0.1338, 0.7556], ["O", 0.9938, 0.1719, 0.5797], ["O", 0.625, 0.6234, 0.4773], ["O", 0.9151, 0.9297, 0.6057], ["O", 0.0018, 0.1479, 0.8462], ["O", 0.7919, 0.7897, 0.5024], ["Sc", 0.5647, 0.8921, 0.5995], ["Sc", 0.1108, 0.81, 0.8741], ["Sc", 0.0353, 0.4985, 0.6534], ["O", 0.5022, 0.6895, 0.8774], ["O", 0.8305, 0.3641, 0.7315], ["O", 0.7414, 0.4964, 0.9401], ["Sc", 0.9386, 0.9819, 0.7181], ["O", 0.1018, 0.6145, 0.9657], ["O", 0.2806, 0.7982, 0.5012], ["Ta", 0.6251, 0.5791, 0.6884], ["O", 0.3839, 0.8547, 0.9893], ["O", 0.2236, 0.0313, 0.5401], ["O", 0.9159, 0.0487, 0.7805], ["O", 0.3713, 0.9803, 0.6966], ["Sc", 0.1371, 0.2536, 0.8352], ["O", 0.7501, 0.9969, 0.9439], ["O", 0.6769, 0.5246, 0.8565], ["O", 0.3534, 0.5015, 0.5614], ["O", 0.2726, 0.2155, 0.8794], ["O", 0.9659, 0.4105, 0.8876], ["O", 0.6886, 0.0058, 0.5684], ["O", 0.6239, 0.1321, 0.481], ["Ta", 0.0735, 0.5201, 0.903], ["O", 0.8024, 0.2472, 0.5133], ["Sc", 0.0448, 0.2133, 0.6405], ["O", 0.9025, 0.1287, 0.674], ["Sc", 0.2447, 0.236, 0.9427], ["O", 0.3961, 0.4165, 0.6402], ["Sc", 0.8127, 0.8837, 0.5541], ["O", 0.6797, 0.9951, 0.852], ["O", 0.2724, 0.7557, 0.8888], ["O", 0.1356, 0.6179, 0.7795], ["Sc", 0.3697, 0.1562, 0.548], ["Ta", 0.9383, 0.4537, 0.7669], ["O", 0.9543, 0.4275, 0.4935], ["O", 0.5986, 0.9653, 0.745], ["O", 0.0886, 0.8264, 0.8104], ["O", 0.2223, 0.1785, 0.6988], ["Sc", 0.5489, 0.0618, 0.8007], ["Sc", 0.3843, 0.7979, 0.7016], ["O", 0.0844, 0.1702, 0.4806], ["Sc", 0.1563, 0.7457, 0.6466], ["Ta", 0.3112, 0.8882, 0.5522], ["Sc", 0.5719, 0.5671, 0.8053], ["O", 0.1889, 0.5068, 0.8597], ["O", 0.761, 0.6692, 0.6895], ["O", 0.7375, 0.2216, 0.8843], ["O", 0.9755, 0.8233, 0.9485], ["Sc", 0.7784, 0.0326, 0.6372], ["O", 0.445, 0.7839, 0.5683], ["Sc", 0.6779, 0.1766, 0.5555], ["Ta", 0.2499, 0.4126, 0.5942], ["O", 0.8699, 0.8151, 0.7625]]}, "definitions": "The barrier for holes is the channel's valence edge less the insulator's, and that for electrons is the insulator's conduction edge less the channel's. By our own rule, the glass's valence edge passes over one filled level for every 20 anions, which in oxides usually puts it 0.2 to 0.7 eV under the highest, and with nitrogen can put it further. Its conduction edge passes over up to as many empty levels that are spread over fewer than ten atoms.", "run_times": ["r²SCAN and HSE06 on the channel's crystal in our DFT code (8 atoms): 44 s on 16 vCPUs (Intel Xeon).", "melt, quench and vibrations of the glass with PET-MAD, 6 runs (108 atoms): 968 to 3,310 s each on 4 vCPUs (AMD EPYC, Intel Xeon).", "r²SCAN relaxation of the glass in our DFT code, 6 runs (108 atoms): 245 to 1,300 s each on 16 vCPUs (AMD EPYC, Intel Xeon).", "levels of the glass in our DFT code, once with HSE06 and twice with dielectric-dependent PBE0, 6 runs (108 atoms): 256 to 630 s each on 16 vCPUs (AMD EPYC, Intel Xeon).", "melt and quench of the insulator on the channel with PET-MAD, 10 runs (228 atoms): 744 to 1,160 s each on 16 vCPUs (Intel Xeon).", "r²SCAN relaxation of the stack in our DFT code, 10 runs (228 atoms): 250 to 627 s each on 16 vCPUs (Intel Xeon)."]}